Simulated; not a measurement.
{"formula": "ZrOsGe", "space_group": "P-62m", "property": "plasma frequency and Fermi velocity", "method": {"name": "r²SCAN", "program": "The DFT code and BoltzTraP2 26.3.1", "known_error": "In our tests on 28 metals, its plasma frequencies missed the measured ones by 13% in the median and were mostly too high, most of all in the magnets Fe and FeSn, at 1.7 and 2.6 times the measured."}, "notes": ["BoltzTraP2 interpolated the bands from 312 irreducible k-points. The sums over the Fermi surface are at 300 K, without spin–orbit coupling. The plasma frequency is Drude's, unscreened. All electrons are taken to have one mean free path λ, which isn't calculated. Correlations that make electrons heavier are left out.", "The remaining notes are on the crystal's structure and ground state.", "A real form can lie above another if it is made at high pressure or temperature. DFT can also misrank two forms, as r²SCAN puts rutile above anatase, and hcp Co above bcc."], "values": {"plasma_frequency_eV": 4.04, "rms_fermi_velocity_1e5_m_per_s": 4.76, "resistivity_times_mean_free_path_1e-16_ohm_m2": 15.9, "lowest_plasma_frequency_eV": 2.32, "highest_plasma_frequency_eV": 6.19, "resistivity_times_mean_free_path_along_best_axis_1e-16_ohm_m2": 7.57, "resistivity_times_mean_free_path_along_worst_axis_1e-16_ohm_m2": 35.6}, "structure": {"cell": {"a": 6.729, "c": 3.814}, "sites": [["Zr", "3f", 0.4162, 0, 0], ["Os", "3g", 0.7553, 0, 0.5], ["Ge", "1a", 0, 0, 0], ["Ge", "2d", "1/3", "2/3", 0.5]], "relaxed_in": "r²SCAN", "starting_structure": "a calculated one from the Materials Project"}, "ground_state": {"method": "r²SCAN", "program": "dft", "energy_above_hull_meV_per_atom": 21, "magnetic_order": "none"}, "notes_on_the_results": {"notes": ["The plasma frequency is 2.32 eV in the ab plane and 6.19 along c, with a root mean square of 4.04. On their own k-mesh, these sums have 0.46 states per eV and atom at the Fermi level.", "The resistivity times λ is 35.6 × 10⁻¹⁶ Ω m² in the ab plane and 7.57 along c, with a harmonic mean of 15.9.", "The remaining notes are on the crystal's structure and ground state.", "The crystal lies 21 meV per atom above another structure of this formula, one built by analogy with a form of ZrRuGe, in space group Ima2."]}, "run_times": {"this_property": ["r²SCAN single point with band energies, 2 runs (9 atoms, 360 k-points): 24 s (bands at 56 k-points) and 34 s (bands at 126 k-points) on 4 vCPUs (AMD EPYC).", "r²SCAN single point with band energies, 3 runs (9 atoms, 360 k-points): from 16 s (bands at 312 k-points) to 25 s (bands at 320 k-points) on 16 vCPUs (AMD EPYC), summing to 62 s.", "BoltzTraP2, band interpolation and Boltzmann transport, 3 runs (9 atoms, 5 bands): from 3 s (56 irreducible k-points) to 4 s (312 irreducible k-points) on 4 vCPUs (Intel Xeon), summing to 10 s.", "Together these used 21 vCPU-minutes."]}}